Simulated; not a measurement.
{"material": "amorphous Si₅₂C₂₃H₁₈B₇ at 1.902 g/cm³", "nominal_atomic_percent": {"B": 7.0, "C": 23.0, "H": 18.0, "Si": 52.0}, "how_its_cells_were_made": "Learned potentials (NEPs) cooled 6 melts of about 114 atoms (starting temperature 3000 to 3500 K) at 6.5 to 31 K/ps, at the stated density. Of several coolings of each, the amorphous one of lowest energy was annealed by the learned potential PET-MAD. The amorphous ones were 2 from NEP89 and 4 from the NEP fitted to PBEsol. VASP, in r²SCAN+rVV10 without spin, then relaxed each glass's atoms at 0 K. Springs hindered gas molecules from forming while it was hot. The density is an input. So fast a quench leaves far more dangling bonds than a real film has, and the composition may really crystallise or unmix.", "cell": "Number 4 of 6. One cell's values scatter about the glass's.", "atoms_in_the_cell": {"B": 8, "C": 27, "H": 22, "Si": 61}, "structure": {"method": "A learned potential's quench, last relaxed in r²SCAN+rVV10 by our DFT code.", "cubic_cell_side_angstrom": 12.328, "positions_angstrom": {"B": [[1.01, 7.27, 1.74], [3.55, 11.63, 2.33], [7.64, 8.34, 6.72], [5.0, 8.06, 10.11], [6.14, 9.49, 4.74], [7.34, 8.63, 11.99], [2.52, 9.58, 6.52], [11.53, 12.27, 3.28]], "C": [[12.31, 0.37, 4.7], [11.48, 10.58, 2.83], [3.86, 10.19, 6.82], [8.6, 7.78, 10.0], [6.9, 9.9, 0.29], [4.18, 8.6, 11.34], [6.14, 10.9, 11.59], [4.85, 8.03, 2.46], [1.71, 8.59, 2.48], [6.63, 10.3, 3.49], [11.64, 2.19, 9.2], [6.01, 0.01, 5.91], [8.92, 4.6, 11.23], [5.76, 9.03, 9.13], [9.02, 11.51, 9.23], [2.01, 11.72, 2.71], [7.89, 7.52, 11.33], [11.56, 8.77, 7.52], [4.58, 0.35, 3.1], [4.14, 10.5, 1.42], [6.78, 9.51, 6.15], [2.94, 0.56, 5.61], [1.45, 10.0, 5.4], [7.81, 10.77, 8.66], [0.28, 10.56, 0.34], [0.48, 12.06, 0.12], [3.4, 7.94, 12.26]], "H": [[11.98, 0.2, 11.9], [10.88, 9.33, 8.17], [0.16, 6.58, 6.38], [12.07, 3.19, 9.3], [0.13, 8.53, 8.09], [0.71, 6.41, 2.56], [8.26, 4.28, 10.42], [11.91, 1.62, 10.09], [9.58, 8.25, 10.16], [0.65, 9.94, 11.85], [9.92, 11.4, 8.63], [3.39, 11.31, 11.12], [9.15, 3.73, 11.85], [8.81, 6.83, 9.48], [1.39, 12.25, 11.87], [9.26, 11.16, 10.24], [8.83, 0.26, 9.31], [10.55, 2.28, 9.15], [11.43, 7.51, 11.65], [9.86, 4.95, 10.78], [11.07, 7.83, 7.26], [2.28, 8.49, 7.03]], "Si": [[6.45, 5.3, 5.82], [5.62, 3.51, 4.38], [11.5, 7.68, 0.82], [2.0, 1.83, 6.69], [6.74, 0.25, 12.27], [5.89, 11.88, 4.11], [5.45, 2.62, 7.96], [9.56, 0.58, 3.64], [8.14, 5.94, 12.29], [2.24, 3.33, 3.21], [9.76, 7.12, 3.84], [5.04, 4.11, 11.41], [1.64, 11.79, 4.62], [6.9, 3.2, 2.47], [5.62, 1.31, 1.77], [5.25, 1.75, 10.86], [11.44, 12.07, 6.29], [9.22, 0.32, 5.99], [2.67, 4.94, 9.46], [3.91, 2.1, 0.38], [6.33, 1.89, 5.98], [0.03, 2.21, 5.42], [3.82, 4.88, 3.86], [1.79, 2.62, 1.06], [4.92, 5.94, 9.74], [10.93, 10.03, 1.06], [1.14, 6.27, 5.31], [8.48, 10.82, 3.2], [2.03, 8.45, 4.34], [8.55, 10.92, 0.84], [9.0, 2.93, 3.57], [4.23, 11.94, 6.62], [5.78, 9.63, 1.92], [10.51, 9.53, 4.08], [4.9, 0.48, 8.9], [3.61, 1.58, 4.19], [0.67, 0.57, 1.82], [3.13, 5.37, 6.11], [9.77, 6.32, 1.63], [4.34, 10.44, 11.87], [2.56, 4.29, 11.78], [7.65, 8.82, 8.7], [5.2, 9.06, 7.32], [0.29, 4.26, 4.21], [8.35, 6.73, 5.7], [4.51, 8.32, 4.32], [0.91, 10.23, 2.15], [4.82, 6.94, 6.23], [6.4, 4.75, 8.25], [3.33, 8.8, 1.62], [7.41, 11.21, 6.77], [6.21, 10.84, 9.66], [6.25, 4.93, 0.97], [3.27, 3.54, 7.64], [11.94, 9.83, 6.01], [10.56, 4.75, 3.16], [8.48, 4.78, 7.14], [2.56, 6.38, 0.56], [8.58, 2.62, 5.89], [4.54, 6.24, 2.02], [12.31, 1.36, 7.66]]}}, "density": {"method": "It's an input.", "g_per_cm3": 1.9}, "pressure": {"method": "The static pressure at that density, in r²SCAN+rVV10 by our DFT code.", "known_error": "It was within 1.5 GPa of VASP's in 19 films. It depends on the quench, and isn't a prediction of a deposited film's stress.", "gpa": -3.1}, "thermal_conductivity": {"method": "Calculated by the harmonic theory of Allen and Feldman, in r²SCAN+rVV10 without spin, by our plane-wave PAW DFT code. That relaxed the cell's atoms again at its volume, to 0.003 eV/Å, and found its force constants by perturbation theory, at 500 eV and the k-point (¼, ¼, ¼). They were interpolated to 4×4×4 wavevectors. The long-ranged forces of the Born charges are left out in this cell, where the filled and empty levels at that k-point, which may be a defect's, lie within 0.5 eV, and the levels there are smeared by 0.05 eV. A mode's diffusivity sums its couplings to the others by the heat flux, and we gave that sum's delta function a Gaussian's standard deviation of 1.2 meV, which is four spacings of the lower half of the modes. The modes have Bose–Einstein statistics, and the structure is frozen at every temperature. Anharmonicity, the long free paths of sound waves, any electrons' heat and a film's interfaces are left out.", "known_error": "It failed its check, and can read far too low. For 17 films of silicon nitride, silicon and carbon at room temperature, it gave a median 0.7 of the measured value, and 0.4 to 1.0 for eight in ten. It told them apart no better than one constant does. Hydrogenated silicon came out at a third of the measured value, and a bulk diamond-like carbon at under a tenth. Three carbon films read 0.8 to 1.5 at room temperature, and 0.4 to 0.9 at 100 K.", "at_300_k_w_per_m_k": 0.523, "along_x_y_and_z_at_300_k_w_per_m_k": [0.465, 0.617, 0.487], "by_temperature_w_per_m_k": {"100 K": 0.294, "150 K": 0.397, "200 K": 0.459, "250 K": 0.498, "300 K": 0.523, "400 K": 0.552, "500 K": 0.567, "600 K": 0.576}}, "run_times": ["r²SCAN+rVV10 relaxation, perturbation theory and Allen–Feldman sums in our DFT code (118 atoms): 1,897 s on 16 vCPUs (AMD EPYC)."]}